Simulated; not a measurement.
{"step": "H2O* → OH* + H*", "covered_by": "acac*, 3 in the cell, or 1.8 a nm²", "abbreviations": {"acac": "acetylacetonate, C5H7O2"}, "face": "Ru(10-15)", "about": "Part of a network of reactions for the thermal atomic layer deposition of Ru on itself. The slab was cut from the crystal at rev-vdW-DF2's lattice (a = 2.711, c = 4.276 Å), and is 7.2 Å thick, with its lowest 50% of atoms held. It has narrow (0001) terraces, between steps of both close-packed sorts. In rev-vdW-DF2's tests of this slab with Cl, CO and an adatom, a finer k-mesh than the energies' moved an energy of adsorption by up to 0.01 eV (0.6%), a wider cell (where the site was the same) by 0.01 eV (0.6%), and more held layers by 0.13 eV (7.0%), where the percentages are of those energies' mean size.", "method": "Plane-wave PAW DFT in our DFT code. rev-vdW-DF2 made the structures and vibrations, from starts that learned potentials proposed, and r²SCAN+rVV10, optB88-vdW and RPBE are single points on those structures. optB88-vdW is close kin to rev-vdW-DF2, so their agreement shows little. RPBE has no dispersion, so it binds large fragments too weakly, to the slab and to each other. A star marks what is adsorbed. Energies are electronic, with no zero-point energy unless they say so. PET-MAD ran with D3 dispersion. The slab is Ru100, with its lowest 50 atoms held, in a cell of 1.69 nm² by 25 Å, with a dipole correction. Its k-mesh is 2×2 shifted for structures and 2×2 shifted for energies, which are extrapolated from a Gaussian smearing of 0.2 eV. Each energy had a search for lower electronic states. rev-vdW-DF2's also tested for a magnet, and the other methods have spin only where it found one. In a bond or a structure the slab's atoms are marked (s) and the layer's (l), and z is from the slab's highest atom under the layer alone. Atoms count as bonded within 1.22 times the sum of their covalent radii plus 0.1 Å, and hollows of different stacking aren't told apart. Wavenumbers are with the slab held still, so by the reduced mass the stretch of a bond to one of its atoms is too low, by up to about half where that atom is much the lighter. The layer is held still too, so the stretch of a heavy atom's bond to one of its light atoms can be several times too low. The layer's copies are spectators, and whatever the equation names is added to them. Every structure has that same count, which stay whole on the slab but are arranged anew, and its energy is taken against the layer alone, as its own search arranged it, which needn't be the lowest way. What is added can squeeze the spectators into the rest of a small cell, which can cost more than on a wide face at this coverage. Only a metal atom that is added, bare or in a complex, may bond to spectators, and not if one of its ligands is their like. Any other bond to one counts as another species, and so as another step. Whether such a layer would form, or last at a process's temperature, isn't tested here. Each reactant and product is at its lowest found, in a cell of its own with the whole layer.", "the_layer_alone_in_rev-vdW-DF2": {"copies_by_their_bonds": {"C to 1 Ru (×2); O to 1 Ru; O to 2 Ru": 1, "O to 2 Ru (×2)": 1, "C to 1 Ru (×2); O to 1 Ru (×2)": 1}}, "search": "The learned potential PET-MAD began 18 scans and 40 guesses with the bonds half made, tried tops in 112 further arrangements of the spectators, and refined the lowest. Another search began from a low pose of H2O* that DFT had relaxed. DFT tried only the lowest few paths, and a lower one may exist. Moves between sites, of the spectators too, are taken to be faster than the step.", "known_errors": ["Against 15 barriers of small molecules on Ru, Rh, Ir and NiAl, derived from measurements (three are those of functionals that match molecular beams, one of them RPBE), the mean absolute error was 0.41 eV (46% of the mean size) in rev-vdW-DF2, 0.50 (55%) in r²SCAN+rVV10, 0.35 (39%) in optB88-vdW and 0.16 (18%) in RPBE. On average rev-vdW-DF2 put the 7 from the gas 0.56 eV (77%) too low, the 5 splittings on the surface 0.29 eV (31%) too low and the 3 recombinations 0.28 eV (22%) too high. In rev-vdW-DF2, 29 differences between them of over 0.2 eV (0.87 on average) were 58% off, and 86% had the right sign. So rev-vdW-DF2 missed our pass mark (0.2 eV and 25%, with differences under 50% off and 85% right in sign). RPBE met it. Trends between faces are barely tested. No measured case had a halogen, a precursor or a large ligand, or was on Mo or a silicide.", "That check is of clean faces. Among spectators only two values were checked, water's binding among O on Ru and CO's barrier to burning among O on Rh (with 0.44 of a layer, against the measured 0.5), and the mean absolute error was 0.18 eV (20% of the mean size) in rev-vdW-DF2, 0.33 (37%) in r²SCAN+rVV10, 0.18 (21%) in optB88-vdW and 0.27 (30%) in RPBE. These are too few for a pass.", "A lower arrangement may exist. A fragment that is no step's reactant has seldom had such a start.", "Of 161 random states and tops on covered faces, a search twice as long from another seed found one lower by over 0.1 eV for 29 (18%), by 1.12 eV at most, and only a higher one for 25. It found one for 1 of the 2 that had none.", "In 14 random cases with no spin in the narrower cells, VASP's r²SCAN+rVV10 gave the saddles' heights over their two ends within 0.008 eV of this program's on average (1.0% of their mean size), and 0.04 eV at worst."], "outcome": "The top is a saddle that was converged on DFT's forces, with a negative curvature along its mode. DFT relaxations from its two sides gave the structures before and after it. Those could stop at 0.05 eV/Å, so either may be a shelf and no true minimum.", "top_above_the_reactants_eV": {"covered": {"rev-vdW-DF2": 1.03, "r²SCAN+rVV10": 1.11, "optB88-vdW": 1.07, "RPBE": 1.03, "range": "0.08 eV, 8% of their mean size (0.08 eV without RPBE)"}, "clean": {"rev-vdW-DF2": 0.5, "r²SCAN+rVV10": 0.54, "optB88-vdW": 0.55, "RPBE": 0.69}}, "top_above_the_free_molecule_eV": {"covered": {"rev-vdW-DF2": -0.15, "r²SCAN+rVV10": -0.24, "optB88-vdW": -0.15, "RPBE": 0.48, "range": "0.72 eV, 282% of their mean size (0.09 eV without RPBE)", "signs": "differ, but only by RPBE's"}, "clean": {"rev-vdW-DF2": -0.34, "r²SCAN+rVV10": -0.46, "optB88-vdW": -0.28, "RPBE": 0.29}}, "top_above_the_products_eV": {"covered": {"rev-vdW-DF2": 1.53, "r²SCAN+rVV10": 1.66, "optB88-vdW": 1.53, "RPBE": 1.6, "range": "0.13 eV, 8% of their mean size (0.13 eV without RPBE)"}, "clean": {"rev-vdW-DF2": 1.33, "r²SCAN+rVV10": 1.45, "optB88-vdW": 1.39, "RPBE": 1.46}}, "reaction_energy_eV": {"covered": {"rev-vdW-DF2": -0.49, "r²SCAN+rVV10": -0.55, "optB88-vdW": -0.47, "RPBE": -0.57, "range": "0.10 eV, 19% of their mean size (0.08 eV without RPBE)", "signs": "agree"}, "clean": {"rev-vdW-DF2": -0.83, "r²SCAN+rVV10": -0.91, "optB88-vdW": -0.84, "RPBE": -0.77}}, "rise_of_the_top_from_the_clean_face_eV": {"rev-vdW-DF2": 0.19, "r²SCAN+rVV10": 0.22, "optB88-vdW": 0.13, "RPBE": 0.2, "range": "0.09 eV, 49% of their mean size (0.09 eV without RPBE)", "signs": "agree"}, "rates": {"about": "By transition-state theory, at kT/h over the highest in free energy of the top and the two sides, with no tunnelling, diffusion or count of equivalent paths. Where two fragments meet, a constant is per site, and is to be multiplied by both coverages. The adsorbate's atoms vibrate harmonically on a rigid slab, with imaginary modes and those under 50 cm⁻¹ raised to that, which understates the entropy of what is loosely bound. They leave out the layer's own vibrations and the entropy of its arrangements.", "°C": [200, 300, 400], "forward": {"rev-vdW-DF2_zero_point_change_to_the_top_eV": -0.2, "rev-vdW-DF2_prefactor_over_the_top_at_300_°C_per_s": "6.9e+12", "log10_rate_constant_per_s": {"rev-vdW-DF2": [3.9, 5.5, 6.6], "r²SCAN+rVV10": [3.0, 4.8, 6.1], "optB88-vdW": [3.5, 5.2, 6.4], "RPBE": [3.9, 5.5, 6.7], "range": [0.9, 0.7, 0.6], "range_without_RPBE": [0.9, 0.7, 0.5]}}, "backward": {"rev-vdW-DF2_zero_point_change_to_the_top_eV": -0.05, "rev-vdW-DF2_prefactor_over_the_top_at_300_°C_per_s": "8.7e+12", "log10_rate_constant_per_s": {"rev-vdW-DF2": [-2.8, 0.0, 2.0], "r²SCAN+rVV10": [-4.2, -1.2, 1.0], "optB88-vdW": [-2.9, -0.1, 1.9], "RPBE": [-3.6, -0.7, 1.4], "range": [1.4, 1.2, 1.0], "range_without_RPBE": [1.4, 1.2, 1.0]}}, "from_the_gas": {"about": "Of an ideal gas that is trapped at every collision, and then either leaves or takes this step, on 15 sites a nm². It assumes a free way to where the path begins, which may be a ready hole in the layer, so the real chance may be orders of magnitude lower.", "collisions_per_site_and_s_at_10_Pa": [19000.0, 17000.0, 16000.0], "log10_chance_per_collision_if_the_way_in_is_free": {"rev-vdW-DF2": [-0.8, -1.1, -1.4], "r²SCAN+rVV10": [-0.2, -0.5, -0.7], "optB88-vdW": [-0.8, -1.1, -1.4], "RPBE": [-7.4, -6.6, -6.1], "range": [7.2, 6.1, 5.4], "range_without_RPBE": [0.6, 0.6, 0.7]}}}, "in_rev-vdW-DF2": {"apart": {"H2O*": "O to 1 Ru", "H*": "H to 3 Ru", "OH*": "O to 2 Ru"}, "along_the_path": {"before": {"eV_against_the_top_on_the_structures_mesh": -1.03, "parting_O1–H2_Å": 0.98, "bonded": "O to 1 Ru"}, "top": {"eV_against_the_top_on_the_structures_mesh": 0.0, "parting_O1–H2_Å": 1.45, "bonded": "O to 1 Ru; H to 2 Ru"}, "after": {"eV_against_the_top_on_the_structures_mesh": -1.23, "parting_O1–H2_Å": 2.76, "bonded": "O to 2 Ru; H to 2 Ru"}}, "at_the_top": {"bonds_to_the_slab_Å": {"O1–Ru(s)": [2.03], "H2–Ru(s)": [1.85, 1.87]}, "own_bonds_Å": {"O1–H3": 1.0}, "bader_charge_e": -0.29, "bader_charges_e": {"O1": -1.01, "H2": 0.12, "H3": 0.59}, "work_function_eV": {"the_layer_alone": 4.04, "with_it": 4.24}, "wavenumbers_cm-1": "1030i 166 235 480 537 872 991 1148 3108", "to_the_nearest_spectators_Å": ["H3–O(l) 1.72", "H2–O(l) 2.26", "O1–H(l) 4.82"], "structure_Å": "O1 0.00 0.00 1.78; H2 -0.28 1.23 1.07; H3 -0.83 -0.54 1.62; Ru(s) 0.86 0.26 -0.04; Ru(s) -0.55 2.72 0.00; O(l) -2.33 -1.27 1.20; O(l) -0.77 3.28 1.92; H(l) 4.06 2.11 3.28"}}, "notes": ["Some of the clean face's values are from a cell of another width."], "doubts": ["The barrier to getting through the layer from the gas has no estimate here, and may be what limits this step."], "run_times": ["a search for a fragment's layers with the learned potential PET-MAD (240 atoms): 7,437 s on 16 vCPUs (AMD EPYC).", "anneals by molecular dynamics, and relaxations with a learned potential, and not DFT (142 atoms): 126 s on one shared H100.", "relaxations with a learned potential, and not DFT (142 atoms): 3 s on one shared H100.", "rev-vdW-DF2 relaxation of a slab in our DFT code, 4 runs (142 atoms): 330 to 714 s each on 16 vCPUs (AMD EPYC).", "rev-vdW-DF2 single point on a slab in our DFT code, with a search for lower electronic states, 4 runs (142 to 145 atoms): 78 to 1,540 s each on 16 vCPUs (AMD EPYC, Intel Xeon).", "a search for a fragment's poses with the learned potential PET-MAD (103 atoms): 220 s on 16 vCPUs (Intel Xeon).", "a search for a step's saddles with the learned potential PET-MAD, 4 runs (103 to 145 atoms): 1,142 to 3,428 s each on 16 vCPUs (AMD EPYC, Intel Xeon).", "a search for a fragment's poses among spectators with the learned potential PET-MAD (145 atoms): 1,245 s on 16 vCPUs (Intel Xeon).", "rev-vdW-DF2 search for a saddle and its ends in our DFT code, with the learned potential PET-MAD choosing the steps, 3 runs (145 atoms): 2,215 to 10,616 s each on 16 vCPUs (Intel Xeon).", "r²SCAN+rVV10 single point on a slab in our DFT code, with a search for lower electronic states, 2 runs (142 to 145 atoms): 668 to 1,121 s each on 16 vCPUs (Intel Xeon).", "optB88-vdW single point on a slab in our DFT code, with a search for lower electronic states, 2 runs (142 to 145 atoms): 152 to 242 s each on 16 vCPUs (Intel Xeon).", "RPBE single point on a slab in our DFT code, with a search for lower electronic states, 2 runs (142 to 145 atoms): 64 to 87 s each on 16 vCPUs (AMD EPYC, Intel Xeon).", "rev-vdW-DF2 force constants of an adsorbate by finite differences in our DFT code (145 atoms): 989 s on 16 vCPUs (Intel Xeon)."]}